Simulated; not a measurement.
{"formula": "CaHf2WO8", "space_group": "Cmmm", "property": "phonon spectrum", "method": {"name": "harmonic phonons by finite displacements in r²SCAN", "program": "Our DFT code for the forces and phonopy 4.13 for the interpolation, with our own scripts for the force constants and sums", "known_error": "In our tests of r²SCAN, 11 of 136 crystals with a measured structure had an imaginary mode, and in 7 crystals whose lowest mode was at 20i to 73i cm⁻¹, VASP's lay within 9 cm⁻¹ of it."}, "notes": ["The force constants are from frozen waves at 8 distinct wavevectors, on a superlattice that is at least 13 Å across.", "The LO–TO splitting is from Born charges and ε∞ found by perturbation theory in our DFT code with r²SCAN.", "The zone's boundary is listed only where a wave doubles the cell.", "The dispersion's lines are in the reciprocal axes of the conventional cell, and run from Γ up to the wave that doubles the primitive cell. A point with * is interpolated, which is least sure for the lowest branches, and can make a real mode imaginary. At ζ = 0 the longitudinal modes have their shift for that direction.", "A negative frequency is an imaginary one.", "Wavevectors q are in the reciprocal axes of the conventional cell.", "The values leave out spin–orbit coupling.", "The remaining notes are on the crystal's structure and ground state.", "The gap in r²SCAN is typically 20 to 30% too narrow, by our tests."], "caution": "Some of these results are doubtful; see the notes after them.", "structure": {"cell": {"a": 6.773, "b": 6.878, "c": 6.507}, "sites": [["Ca", "2a", 0, 0, 0], ["Hf", "4l", 0, 0.5, 0.2454], ["W", "2d", 0, 0, 0.5], ["O", "4i", 0, 0.3197, 0], ["O", "4j", 0, 0.2875, 0.5], ["O", "8o", 0.1965, 0, 0.2913]], "relaxed_in": "r²SCAN", "starting_structure": "a calculated one from the Alexandria database"}, "values": {"has_imaginary_modes": true, "most_imaginary_frequency_cm-1": -16, "most_imaginary_at": "q = (1, 0, 1/2)", "highest_frequency_cm-1": 883, "optical_frequencies_at_gamma_cm-1": [85, 113, 114, 116, 122, 137, 184, 208, 227, 229, 242, 265, 265, 294, 300, 321, 348, 385, 398, 406, 433, 435, 460, 476, 520, 536, 555, 561, 565, 607, 740, 740, 879], "frequencies_at_zone_boundary_cm-1": {"q = (1, 0, 1/2)": [-16, 54, 71, 72, 120, 149, 153, 171, 179, 188, 201, 203, 245, 273, 287, 289, 318, 321, 338, 346, 364, 382, 391, 447, 448, 460, 464, 496, 507, 535, 569, 614, 690, 721, 771, 877], "q = (1, 0, 0)": [4, 55, 70, 76, 113, 116, 121, 147, 152, 169, 214, 237, 245, 253, 260, 279, 281, 338, 340, 352, 365, 386, 409, 438, 451, 455, 476, 501, 522, 555, 573, 605, 656, 731, 769, 883], "q = (0, 0, 1/2)": [23, 63, 71, 76, 99, 127, 152, 154, 158, 170, 210, 214, 218, 260, 264, 287, 289, 289, 303, 385, 408, 418, 422, 431, 431, 506, 512, 513, 529, 539, 559, 610, 706, 738, 793, 877], "q = (1/2, 1/2, 1/2)": [69, 85, 114, 115, 132, 145, 146, 154, 187, 189, 191, 216, 219, 246, 252, 253, 303, 309, 352, 371, 381, 398, 429, 430, 460, 469, 471, 512, 538, 542, 577, 626, 694, 767, 774, 857], "q = (1/2, 1/2, 0)": [75, 80, 90, 105, 124, 129, 130, 136, 154, 183, 210, 213, 219, 226, 276, 288, 309, 312, 370, 371, 377, 402, 404, 429, 434, 476, 515, 526, 526, 552, 574, 627, 682, 740, 809, 859]}, "dispersion_cm-1": {"(ζ, 0, 0)": {"ζ = 0": [0, 0, 0, 85, 113, 114, 116, 122, 137, 184, 227, 229, 242, 265, 265, 294, 294, 300, 348, 371, 385, 398, 406, 435, 458, 460, 476, 520, 555, 561, 565, 607, 740, 740, 812, 879], "ζ = 1/2*": [37, 77, 79, 84, 107, 129, 129, 147, 182, 198, 205, 216, 226, 244, 251, 271, 288, 321, 346, 362, 394, 411, 423, 433, 442, 453, 479, 529, 544, 560, 569, 572, 719, 740, 802, 871], "ζ = 1": [4, 55, 70, 76, 113, 116, 121, 147, 152, 169, 214, 237, 245, 253, 260, 279, 281, 338, 340, 352, 365, 386, 409, 438, 451, 455, 476, 501, 522, 555, 573, 605, 656, 731, 769, 883]}, "(0, ζ, 0)": {"ζ = 0": [0, 0, 0, 85, 113, 114, 116, 137, 172, 208, 227, 229, 242, 265, 265, 284, 294, 321, 347, 348, 385, 398, 406, 433, 435, 476, 520, 536, 545, 555, 561, 607, 727, 740, 740, 879], "ζ = 1/2*": [47, 56, 80, 105, 110, 121, 136, 138, 139, 193, 203, 222, 236, 252, 260, 301, 307, 341, 349, 354, 386, 388, 398, 413, 453, 471, 483, 525, 548, 548, 604, 613, 650, 737, 768, 881], "ζ = 1": [4, 55, 70, 76, 113, 116, 121, 147, 152, 169, 214, 237, 245, 253, 260, 279, 281, 338, 340, 352, 365, 386, 409, 438, 451, 455, 476, 501, 522, 555, 573, 605, 656, 731, 769, 883]}, "(0, 0, ζ)": {"ζ = 0": [0, 0, 0, 85, 113, 116, 120, 122, 137, 184, 208, 227, 229, 242, 265, 265, 300, 321, 325, 385, 389, 398, 433, 435, 460, 476, 505, 520, 536, 555, 565, 607, 696, 740, 793, 879], "ζ = 1/4*": [26, 33, 66, 85, 98, 117, 118, 146, 153, 196, 198, 217, 227, 232, 266, 289, 295, 310, 310, 385, 401, 402, 432, 433, 444, 489, 505, 521, 533, 546, 563, 609, 702, 739, 793, 878], "ζ = 1/2": [23, 63, 71, 76, 99, 127, 152, 154, 158, 170, 210, 214, 218, 260, 264, 287, 289, 289, 303, 385, 408, 418, 422, 431, 431, 506, 512, 513, 529, 539, 559, 610, 706, 738, 793, 877]}}, "density_of_states": {"bin_width_cm-1": 50, "percent_of_modes": [1, 8, 12, 8, 9, 7, 7, 8, 10, 5, 8, 5, 2, 2, 4, 3, 0, 3], "percent_imaginary": 0.1}, "mean_frequency_cm-1": null, "zero_point_energy_meV_per_atom": null, "vibrational_entropy_J_per_K_mol_atoms": null, "isochoric_heat_capacity_J_per_K_mol_atoms": null}, "ground_state": {"method": "r²SCAN", "program": "our DFT code", "energy_above_hull_meV_per_atom": 117, "magnetic_order": "none"}, "notes_on_the_results": {"notes": ["There are imaginary modes at 1 of the 8 wavevectors that were calculated. The lowest calculated mode is 16i cm⁻¹ at q = (1, 0, 1/2). It has 72% of its kinetic energy on Hf and 27% on W, and moves the atoms mostly along b. Hf moves furthest. So the crystal would probably distort at 0 K, unless zero-point motion prevents it. Heat can make such a structure stable, which harmonic phonons can't show.", "The optical frequencies at Γ are without the shift of the longitudinal modes, which takes none above the highest.", "The sums over the modes don't count as values, since they need every mode to be real. With every imaginary mode taken as a real one of the same size, the sums over the zone give a mean frequency of 357 cm⁻¹, a zero-point energy of 66.4 meV per atom, and at 298 K an entropy of 20.3 and a heat capacity of 19.0 J/(K·mol of atoms). The lowest gap in the spectrum runs from 627 to 639 cm⁻¹."]}, "run_times": {"this_property": ["Our DFT code, r²SCAN single point, 15 runs (12 atoms, 128 k-points): 15 to 43 s each on 4 vCPUs (Intel Xeon), summing to 8.3 min.", "Our DFT code, r²SCAN single point, 63 runs: from 12 s (24 atoms, 64 k-points) to 98 s (48 atoms, 32 k-points) on 16 vCPUs, summing to 34 min.", "Our DFT code, r²SCAN DFPT permittivity and Born charges with their ground state (12 atoms, 72 k-points, further k-points of its own for the field's response): 8 s on 16 vCPUs (AMD EPYC).", "phonopy, phonon spectrum and thermal properties from given force constants (12 atoms): 3 s on 4 vCPUs (AMD EPYC).", "phonopy, phonon density of states from given force constants (12 atoms): 2 s on 4 vCPUs (AMD EPYC).", "phonopy, phonon dispersion from given force constants (12 atoms): 1 s on 4 vCPUs (AMD EPYC).", "Together these used 9.6 vCPU-hours."]}}